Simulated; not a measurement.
{"formula": "MnPF", "space_group": "P-1", "property": "lattice thermal conductivity", "of": {"temperature_K": 300}, "method": {"name": "the phonons' Boltzmann equation with three-phonon, four-phonon and isotope scattering but none by spins, and wave-like tunnelling between branches, on forces from r²SCAN", "program": "The DFT code, phono3py 4.13 and FourPhonon 1.3, with our own scripts for the force constants", "known_error": "In our test of r²SCAN near 300 K on 44 crystals that are bonded in three dimensions, it lay typically 13% above single crystals' measured values and 50% above polycrystals', and one in ten was off by a factor of 2. None of those was a metal or a magnet, or held hydrogen."}, "notes": ["The crystal is taken as perfectly ordered, and any mixing of its elements on one kind of site, as in a solid solution, would usually lower the conductivity, and greatly if their masses differ widely.", "The conductivity is a mean over directions, for the perfect lattice as it is at 0 K, whether or not that survives to this temperature.", "The force constants were fitted to the forces in 244 randomly displaced supercells, without the long-range forces of Born charges, for which the crystal's gap in r²SCAN is too narrow.", "The forces are those of the antiferromagnetic state that was calculated, at 0 K. Heat that the spins carry is left out, and so is their scattering of phonons. That scattering would lower the lattice's part, above all where the spins are disordered. In our test at 300 K, MnF₂, MnO and MnTe, and NiO and Fe₂O₃ with a U, came out at 0.7 to 1.4 times their measured conductivities, but Cr₂O₃ at 3.4 times.", "The strongest bonds set the cubic forces' share, which says little of a loosely held atom.", "The carriers' medians are weighted by the heat that each mode carries, and that of the free path needn't be the product of the other two. These medians follow whichever modes still carry the heat, so more scattering can raise them.", "Branches are counted from the lowest at each wavevector.", "The phonons' mesh has 1,755 wavevectors, and a listed mode's share of the heat is that of all its equivalent wavevectors together. The modes nearest Γ also stand for the longer waves that the mesh misses, so their shares, and those of the lowest frequencies, depend on the mesh.", "Tunnelling between branches is in the conductivity, and is left out of the shares of the heat and of the medians.", "The heat capacity and the diffusivity too are the vibrations' alone.", "Wavevectors q are in the reciprocal axes of the conventional cell.", "The remaining notes are on the crystal's structure and ground state.", "r²SCAN can choose the wrong magnetic order, or give one to a crystal that really has none."], "caution": "The crystal's structure or ground state is in some doubt; see the notes after the results.", "structure": {"cell": {"a": 3.79, "b": 4.452, "c": 6.075, "alpha": 101.01, "beta": 99.12, "gamma": 103.18}, "sites": [["Mn", "2i", 0.1751, 0.4382, 0.257], ["P", "2i", 0.2696, 0.9274, 0.0821], ["F", "2i", 0.2434, 0.3949, 0.6047]], "relaxed_in": "r²SCAN", "starting_structure": "a calculated one from the Alexandria database"}, "values": {"conductivity_W_per_m_K": 4.7, "conductivity_by_axis_W_per_m_K": {"a": 5.9, "b": 3.9, "c": 4.6}, "principal_conductivities_W_per_m_K": [3.5, 4.5, 6.1], "isotopically_pure_conductivity_W_per_m_K": 4.7, "conductivity_in_100_nm_grains_W_per_m_K": 3.3, "conductivity_by_axis_within_one_100_nm_grain_W_per_m_K": {"a": 4.2, "b": 2.6, "c": 3.0}, "frequency_below_which_heat_is_carried_in_100_nm_grains_cm-1": {"50%": 66, "90%": 156}, "percent_of_heat_by_the_lowest_three_branches_in_100_nm_grains": 82, "lattice_thermal_diffusivity_mm2_per_s": 2.0, "isochoric_heat_capacity_MJ_per_m3_K": 2.31, "heat_carriers": {"median_free_path_nm": 31, "median_speed_km_per_s": 2.7, "median_lifetime_ps": 10, "percent_of_heat_capacity_that_carries_half_the_heat": 0.98}, "frequency_below_which_heat_is_carried_cm-1": {"50%": 51, "90%": 125}, "percent_of_heat_by_frequency_cm-1": {"0 to 20": 9, "20 to 40": 27, "40 to 60": 23, "60 to 80": 16, "80 to 100": 9, "100 to 120": 4, "120 to 140": 2, "140 to 160": 2, "160 to 180": 1, "over 180": 5}, "percent_of_heat_by_branch": {"1": 30, "2": 33, "3": 25, "4": 3, "5": 3, "6": 1, "7 to 18": 5}, "modes_that_carry_the_most_heat": [{"branch": 3, "at": "q = (0, 0, 1/9)", "equivalent_wavevectors": 2, "frequency_cm-1": 29, "speed_km_per_s": 4.8, "lifetime_ps": 49, "percent_of_heat": 2.4}, {"branch": 2, "at": "q = (0, 1/13, 0)", "equivalent_wavevectors": 2, "frequency_cm-1": 16, "speed_km_per_s": 2.9, "lifetime_ps": 130, "percent_of_heat": 2.1}, {"branch": 1, "at": "q = (0, 0, 1/9)", "equivalent_wavevectors": 2, "frequency_cm-1": 14, "speed_km_per_s": 2.4, "lifetime_ps": 130, "percent_of_heat": 1.6}, {"branch": 1, "at": "q = (0, 1/13, 0)", "equivalent_wavevectors": 2, "frequency_cm-1": 15, "speed_km_per_s": 2.5, "lifetime_ps": 130, "percent_of_heat": 1.6}, {"branch": 1, "at": "q = (0, 1/13, −1/9)", "equivalent_wavevectors": 2, "frequency_cm-1": 15, "speed_km_per_s": 2.8, "lifetime_ps": 100, "percent_of_heat": 1.5}, {"branch": 3, "at": "q = (1/15, 0, 0)", "equivalent_wavevectors": 2, "frequency_cm-1": 31, "speed_km_per_s": 5.1, "lifetime_ps": 30, "percent_of_heat": 1.5}, {"branch": 3, "at": "q = (0, 1/13, 0)", "equivalent_wavevectors": 2, "frequency_cm-1": 29, "speed_km_per_s": 4.7, "lifetime_ps": 34, "percent_of_heat": 1.4}, {"branch": 3, "at": "q = (1/15, 0, −1/9)", "equivalent_wavevectors": 2, "frequency_cm-1": 46, "speed_km_per_s": 5.8, "lifetime_ps": 21, "percent_of_heat": 1.4}], "heat_capacity_weighted_anharmonic_linewidth_percent_of_frequency": 3.8, "cubic_forces_at_classical_thermal_displacements_percent_of_harmonic": 24, "four_phonon_percent_of_heat_carrying_phonons_scattering": 7, "tunnelling_percent_of_conductivity": 5}, "ground_state": {"method": "r²SCAN", "program": "dft", "energy_above_hull_meV_per_atom": 202, "magnetic_order": "antiferromagnetic"}, "notes_on_the_results": {"notes": ["The direction of the lowest principal value lies 23° from b.", "The conductivity would be 8% higher without four-phonon scattering, and 1% lower in the relaxation-time approximation.", "Our own correction for the longest sound waves, which phono3py's mesh samples poorly, gives 12% of the conductivity.", "The grains' walls are taken to scatter every phonon. The conductivity in grains includes 0.22 W/(m K) of tunnelling, which was calculated again with the walls' scattering added to the modes' widths. The values by axis within one grain include tunnelling.", "Tunnelling isn't calculated again for the mean values without four-phonon scattering and with one isotope of each element, but is held at 0.22 W/(m K).", "By the fitted force constants, the lowest optical mode at Γ is 117 cm⁻¹, moving the atoms mostly along b, with 82% of its kinetic energy on Mn and 11% on P; and the lowest mode of the waves that double the cell, at q = (0, 1/2, 1/2), is 44 cm⁻¹, with 45% of its kinetic energy on Mn, 35% on P and 21% on F. A mode can be low because its atoms are heavy, so these shares needn't show which atom is held most loosely.", "A separate calculation of its harmonic spectrum, by frozen waves, found no imaginary mode at its own wavevectors.", "The remaining notes are on the crystal's structure and ground state.", "Without a U, the gap in r²SCAN of a compound with moments on an open d shell can be several times too narrow."]}, "run_times": {"this_property": ["Drawing of randomly displaced supercells: 1 s on 4 vCPUs (Intel Xeon).", "r²SCAN single point, 248 runs (spin-polarised): from 9 s (18 atoms, 60 k-points) to 90 s (18 atoms, 168 k-points) on 16 vCPUs, summing to 1.7 h.", "phono3py and FourPhonon, phonon Boltzmann transport with three-phonon scattering and randomly sampled four-phonon processes, after a fit of force constants to given forces (6 atoms, 1,755 three-phonon q-points): 7.8 min on 16 vCPUs (AMD EPYC).", "Together these used 30 vCPU-hours."]}}